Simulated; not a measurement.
{"material": "amorphous SiO₂/largely crystalline HfO₂ with an oxide layer of 75% W and 25% Rb", "family": "dipole layers between amorphous silica and largely crystalline hafnia", "design": {"dopant": "W", "codopant": "Rb", "share": 25}, "added_cations_1e14_per_cm2": {"Rb": 1.81, "W": 5.44}, "method": "Learned potentials made this structure. NEP89 quenched the two films, and PET-MAD relaxed them, and then, with every mass set to 25 u, melted the middle of the stack at 5000 K, held it at 3200 K for 4.5 ps, cooled it to 1400 K in 9 ps and then to 100 K, and relaxed it. r²SCAN at 500 eV (PAW, Γ point, dipole correction) then relaxed it for up to 12 steps, towards 0.12 eV/Å. Atoms tagged 0 stayed where the potentials put them, and those tagged 2 moved as one body. The undoped stacks' and crystalline oxides' values were calculated beforehand in the DFT code, with the same PAW files. A threshold shift is the vacuum step of a blank, which is the same stack with a layer of HfO₂, less this stack's.", "check_against_measurements": "This method missed its check: for six elements, differences between mean shifts were 0.32 V off, where 0.25 was allowed and predicting no change gives 0.44. That supports a large change's direction, and not its size. The other quantities are unchecked. No measured shift was compared for Rb. No measured shift was compared for W.", "limits": "There is no silicon channel, gate metal or fixed charge, and the layer was put at the interface by hand. The potentials have no explicit long-range electrostatics. PET-MAD's energies favour large dipoles more than r²SCAN's do, so it probably exaggerates differences between layers. The slab's free faces can set its gap. The melt's height is fixed by an assumed volume for each oxide, which the added thickness mostly repeats.", "note": "This is one small glass. Its step scatters from glass to glass by 0.6 to 1.2 V, depending on the layer, so only the mean of many is a prediction. A state's shares are as the DFT code divides it among the atoms, and another division would give other shares.", "zero_of_the_shifts": "The blank only adds HfO₂ to HfO₂, which should shift nothing, yet its vacuum step lies 0.26 ± 0.05 V from that of the stack with no layer, for an unknown cause. So the zero of these shifts is unsure by about that much, and those from the blank were mostly more negative than the measured ones.", "threshold_shift_of_all_cells_V": {"mean": -0.943, "standard_error": 0.091, "cells": 125, "mean_from_the_stack_with_no_layer": -0.665}, "left_out_of_the_mean_because": "the gap was under 0.2 eV", "r2SCAN": {"vacuum_step_hafnia_less_silica_eV": -3.106, "slab_gap_eV": 0.056, "highest_filled_state_shares": {"Si": 0.04, "O": 0.9, "Hf": 0.0, "W": 0.05, "Rb": 0.0}, "lowest_empty_state_shares": {"Si": 0.02, "O": 0.43, "Hf": 0.01, "W": 0.54, "Rb": 0.0}, "threshold_shift_V": 1.633, "largest_force_left_eV_per_angstrom": 0.08, "dopants": {"Rb": {"effective_coordination_number": 6.67, "oxygen_bond_angstrom": 3.165, "share_of_its_oxygens_on_Si": 0.31, "share_of_its_oxygens_on_Hf": 0.19}, "W": {"effective_coordination_number": 4.18, "oxygen_bond_angstrom": 1.813, "share_of_its_oxygens_on_Si": 0.22, "share_of_its_oxygens_on_Hf": 0.3}}, "Si_O_Si_bridges": 45, "oxygens_on_one_Si": 6, "O_O_bonds": 0}, "structure_from_the_learned_potentials": {"cell_angstrom": [10.5, 10.5, 30.0], "elements": "Si Si O O O O O Si O O Si O O O Si O O O Si O O Si Si O O O O Si O O O O Si O Si O Si O Si O O O O O Si O Si Si Si O O Si Si O O O O O O Si O O O O O Si O Si Si O Si O O O O Hf O Hf Hf Hf O O O O O O Hf Hf Hf O O O Hf Hf Hf O O O O O Hf O O O O Hf Hf O O Hf O Hf O O O Hf Hf O O O Hf Hf O O Hf O Hf Hf O Hf O Hf O O O O O O O O O O O O O O W W O O O O W O W O O O O Rb O O O O W O W O O O Rb", "tags": "000111010100000011001001000110110001111011011111100000000101101100010110222122122112112112122112112122221111222212121212121111222122111111112222111111111111111111111111111", "positions_angstrom": [[7.484, 8.54, 5.991], [7.099, 0.85, 5.98], [1.597, 6.34, 5.649], [6.007, 0.887, 11.811], [6.204, 3.481, 11.794], [8.314, 10.04, 11.467], [4.735, 9.194, 8.658], [1.89, 9.227, 11.42], [6.748, 2.186, 5.113], [10.041, 1.445, 11.063], [2.865, 2.581, 6.116], [6.34, 3.605, 7.224], [8.898, 7.745, 6.038], [1.711, 3.65, 5.68], [1.023, 4.974, 6.291], [5.766, 0.5, 6.88], [4.961, 7.028, 13.789], [8.274, 5.123, 11.436], [5.43, 6.338, 5.755], [4.28, 2.982, 5.476], [8.192, 2.984, 10.093], [6.027, 9.98, 8.13], [9.657, 0.68, 7.81], [9.574, 4.853, 13.694], [5.428, 6.012, 7.37], [2.886, 7.628, 7.606], [1.308, 4.886, 7.893], [5.219, 2.234, 11.424], [1.416, 6.267, 10.31], [9.919, 5.189, 6.099], [6.66, 0.015, 9.518], [10.064, 6.918, 12.171], [6.574, 5.019, 8.007], [10.076, 2.051, 8.604], [5.82, 3.424, 5.683], [2.289, 1.766, 10.311], [6.753, 10.153, 11.086], [3.887, 2.283, 12.35], [1.114, 6.572, 11.853], [6.456, 7.503, 5.325], [4.759, 2.335, 9.857], [0.219, 3.978, 10.21], [7.07, 8.876, 7.539], [1.989, 7.868, 12.337], [7.258, 4.13, 10.728], [6.399, 4.865, 9.592], [8.888, 5.941, 12.664], [2.456, 1.625, 11.937], [9.664, 10.396, 10.659], [3.097, 2.569, 7.716], [2.08, 8.963, 5.52], [1.762, 10.338, 6.35], [2.645, 7.499, 6.001], [8.332, 1.097, 7.0], [2.472, 10.2, 7.794], [7.482, 9.965, 5.18], [10.321, 6.966, 8.049], [2.653, 8.906, 10.056], [4.007, 6.961, 5.312], [1.398, 4.882, 9.477], [2.425, 0.031, 12.226], [2.395, 1.121, 5.595], [9.472, 10.163, 9.063], [2.85, 4.193, 9.779], [0.201, 0.15, 6.68], [9.241, 6.435, 6.928], [7.943, 5.784, 7.62], [9.785, 2.678, 10.021], [3.154, 8.936, 8.528], [0.322, 9.436, 11.178], [3.252, 2.696, 9.322], [5.884, 4.93, 5.027], [5.554, 4.221, 22.956], [5.556, 7.722, 22.95], [8.082, 0.728, 23.151], [10.489, 7.757, 20.854], [8.079, 7.726, 23.148], [4.298, 0.721, 24.534], [5.222, 0.822, 20.75], [9.547, 4.224, 24.546], [2.828, 7.718, 23.141], [3.965, 7.867, 19.227], [4.208, 5.871, 20.781], [0.307, 0.734, 22.952], [7.503, 9.463, 17.508], [1.456, 6.026, 21.299], [4.299, 4.219, 24.539], [7.974, 2.486, 19.556], [2.665, 9.487, 19.626], [5.588, 2.473, 24.913], [10.014, 5.152, 16.83], [0.303, 4.222, 22.963], [9.548, 7.725, 24.534], [8.055, 5.906, 19.702], [5.43, 4.223, 20.902], [3.148, 2.467, 24.968], [1.435, 9.426, 21.308], [3.728, 5.822, 17.735], [0.339, 9.476, 24.897], [7.819, 0.637, 15.296], [1.716, 9.472, 23.429], [0.305, 7.72, 22.952], [2.832, 0.724, 23.143], [3.149, 9.469, 24.955], [6.709, 4.253, 19.377], [10.5, 0.754, 20.861], [2.447, 2.321, 19.274], [0.638, 2.667, 17.966], [8.398, 5.98, 24.967], [9.551, 0.725, 24.537], [5.558, 0.732, 22.954], [1.712, 2.472, 23.442], [8.232, 2.796, 17.419], [5.587, 9.472, 24.901], [6.394, 7.284, 19.114], [6.964, 5.974, 23.439], [0.194, 4.222, 20.826], [8.079, 4.225, 23.16], [1.366, 7.741, 19.318], [3.149, 5.974, 24.965], [5.282, 7.779, 20.866], [6.966, 9.476, 23.438], [4.149, 2.741, 20.484], [9.137, 0.757, 19.274], [8.001, 9.613, 19.511], [1.434, 2.461, 21.224], [4.296, 7.719, 24.529], [1.711, 5.969, 23.442], [8.4, 9.475, 24.965], [2.625, 6.159, 19.542], [0.338, 5.976, 24.913], [6.964, 2.475, 23.444], [4.162, 9.511, 21.105], [9.398, 2.536, 21.041], [6.697, 9.335, 21.117], [2.937, 0.541, 15.074], [3.106, 2.222, 17.288], [9.459, 5.933, 21.137], [9.416, 9.512, 21.065], [3.86, 0.647, 19.219], [8.4, 2.474, 24.973], [5.587, 5.973, 24.906], [0.34, 2.471, 24.916], [2.828, 4.22, 23.156], [5.634, 9.652, 14.241], [1.896, 4.333, 15.113], [6.275, 8.087, 13.499], [5.246, 6.853, 17.64], [5.038, 8.207, 16.556], [7.621, 6.764, 13.193], [6.146, 8.76, 11.726], [6.644, 2.486, 21.311], [6.823, 9.884, 15.883], [1.384, 2.494, 12.876], [3.51, 0.565, 16.685], [8.946, 7.716, 19.371], [6.647, 0.824, 19.386], [1.358, 0.611, 19.392], [10.21, 2.913, 15.213], [2.439, 7.516, 15.253], [7.447, 8.317, 15.049], [1.448, 5.254, 12.754], [2.643, 9.667, 17.434], [1.812, 4.326, 19.431], [0.768, 3.901, 13.917], [6.742, 6.034, 21.316], [9.879, 3.439, 16.995], [6.376, 5.812, 16.838], [5.337, 0.445, 16.549], [9.303, 4.288, 19.238], [6.581, 3.648, 14.983]]}, "structure_after_r2SCAN": {"cell_angstrom": [10.5, 10.5, 30.0], "elements": "Si Si O O O O O Si O O Si O O O Si O O O Si O O Si Si O O O O Si O O O O Si O Si O Si O Si O O O O O Si O Si Si Si O O Si Si O O O O O O Si O O O O O Si O Si Si O Si O O O O Hf O Hf Hf Hf O O O O O O Hf Hf Hf O O O Hf Hf Hf O O O O O Hf O O O O Hf Hf O O Hf O Hf O O O Hf Hf O O O Hf Hf O O Hf O Hf Hf O Hf O Hf O O O O O O O O O O O O O O W W O O O O W O W O O O O Rb O O O O W O W O O O Rb", "tags": "000111010100000011001001000110110001111011011111100000000101101100010110222122122112112112122112112122221111222212121212121111222122111111112222111111111111111111111111111", "positions_angstrom": [[7.484, 8.54, 5.991], [7.099, 0.85, 5.98], [1.597, 6.34, 5.649], [6.019, 0.934, 11.806], [6.2, 3.511, 11.792], [8.326, 10.086, 11.488], [4.735, 9.194, 8.658], [1.901, 9.287, 11.415], [6.748, 2.186, 5.113], [10.033, 1.494, 11.062], [2.865, 2.581, 6.116], [6.34, 3.605, 7.224], [8.898, 7.745, 6.038], [1.711, 3.65, 5.68], [1.023, 4.974, 6.291], [5.766, 0.5, 6.88], [5.072, 7.168, 13.916], [8.19, 5.206, 11.505], [5.43, 6.338, 5.755], [4.28, 2.982, 5.476], [8.216, 3.063, 10.11], [6.027, 9.98, 8.13], [9.657, 0.68, 7.81], [9.615, 4.927, 13.691], [5.428, 6.012, 7.37], [2.886, 7.628, 7.606], [1.308, 4.886, 7.893], [5.215, 2.272, 11.409], [1.471, 6.319, 10.287], [9.919, 5.189, 6.099], [6.658, 0.015, 9.524], [10.096, 6.946, 12.106], [6.574, 5.019, 8.007], [10.076, 2.051, 8.604], [5.82, 3.424, 5.683], [2.283, 1.795, 10.312], [6.77, 10.202, 11.092], [3.893, 2.319, 12.346], [1.155, 6.624, 11.815], [6.456, 7.503, 5.325], [4.75, 2.356, 9.85], [0.224, 4.025, 10.214], [7.07, 8.876, 7.539], [2.002, 7.926, 12.334], [7.251, 4.183, 10.736], [6.384, 4.887, 9.593], [8.923, 6.012, 12.666], [2.453, 1.676, 11.939], [9.671, 10.444, 10.662], [3.097, 2.569, 7.716], [2.08, 8.963, 5.52], [1.762, 10.338, 6.35], [2.645, 7.499, 6.001], [8.332, 1.097, 7.0], [2.472, 10.2, 7.794], [7.482, 9.965, 5.18], [10.321, 6.966, 8.049], [2.666, 8.945, 10.064], [4.007, 6.961, 5.312], [1.396, 4.932, 9.46], [2.441, 0.078, 12.243], [2.395, 1.121, 5.595], [9.466, 10.182, 9.077], [2.845, 4.221, 9.779], [0.201, 0.15, 6.68], [9.241, 6.435, 6.928], [7.943, 5.784, 7.62], [9.799, 2.72, 10.007], [3.154, 8.936, 8.528], [0.332, 9.498, 11.198], [3.24, 2.726, 9.315], [5.884, 4.93, 5.027], [5.619, 4.492, 22.996], [5.621, 7.992, 22.99], [8.147, 0.998, 23.19], [10.564, 8.03, 20.892], [8.144, 7.997, 23.187], [4.363, 0.992, 24.574], [5.291, 1.104, 20.778], [9.612, 4.494, 24.585], [2.893, 7.989, 23.18], [4.037, 8.12, 19.286], [4.275, 6.124, 20.823], [0.372, 1.005, 22.992], [7.555, 9.677, 17.581], [1.529, 6.306, 21.341], [4.364, 4.49, 24.579], [8.067, 2.763, 19.601], [2.755, 9.751, 19.66], [5.652, 2.744, 24.953], [10.047, 5.299, 16.816], [0.368, 4.492, 23.002], [9.613, 7.995, 24.574], [8.142, 6.169, 19.767], [5.502, 4.488, 20.936], [3.213, 2.738, 25.008], [1.517, 9.696, 21.352], [3.772, 6.061, 17.792], [0.404, 9.747, 24.936], [7.934, 0.821, 15.354], [1.781, 9.743, 23.469], [0.37, 7.991, 22.992], [2.897, 0.995, 23.183], [3.214, 9.74, 24.994], [6.778, 4.522, 19.418], [10.586, 1.025, 20.898], [2.515, 2.593, 19.277], [0.716, 2.903, 18.026], [8.463, 6.25, 25.007], [9.616, 0.996, 24.577], [5.623, 1.002, 22.994], [1.777, 2.742, 23.482], [8.319, 3.003, 17.492], [5.652, 9.743, 24.941], [6.449, 7.449, 19.128], [7.029, 6.245, 23.479], [0.267, 4.494, 20.866], [8.144, 4.495, 23.199], [1.436, 8.012, 19.361], [3.214, 6.245, 25.005], [5.361, 8.033, 20.893], [7.031, 9.747, 23.477], [4.229, 3.008, 20.512], [9.226, 1.026, 19.319], [8.088, 9.892, 19.554], [1.508, 2.726, 21.263], [4.361, 7.99, 24.569], [1.776, 6.239, 23.481], [8.465, 9.746, 25.005], [2.697, 6.428, 19.579], [0.403, 6.247, 24.953], [7.028, 2.746, 23.484], [4.251, 9.784, 21.143], [9.477, 2.799, 21.098], [6.784, 9.56, 21.141], [3.041, 0.74, 15.108], [3.201, 2.46, 17.313], [9.534, 6.217, 21.21], [9.496, 9.785, 21.116], [3.947, 0.914, 19.249], [8.465, 2.745, 25.013], [5.652, 6.244, 24.946], [0.404, 2.742, 24.956], [2.893, 4.491, 23.196], [5.747, 9.813, 14.295], [1.926, 4.445, 15.117], [6.379, 8.213, 13.572], [5.321, 7.039, 17.644], [5.124, 8.44, 16.614], [7.737, 6.916, 13.276], [6.165, 8.829, 11.804], [6.718, 2.766, 21.359], [6.92, 10.074, 15.922], [1.396, 2.536, 12.884], [3.611, 0.801, 16.715], [9.022, 7.98, 19.423], [6.732, 1.091, 19.447], [1.447, 0.875, 19.435], [10.245, 2.984, 15.245], [2.514, 7.88, 15.166], [7.569, 8.516, 15.115], [1.52, 5.323, 12.725], [2.75, 9.914, 17.484], [1.888, 4.592, 19.488], [0.828, 4.006, 13.895], [6.813, 6.297, 21.369], [9.963, 3.584, 16.965], [6.371, 5.982, 16.774], [5.439, 0.68, 16.566], [9.366, 4.564, 19.335], [6.716, 3.633, 14.929]]}, "run_times": ["melt and quench of 2 cells with the learned potential PET-MAD, 64 runs (171 atoms): 2,789 to 5,677 s each on 4 vCPUs (AMD EPYC, Intel Xeon).", "r²SCAN relaxation, 128 runs (171 atoms): 146 to 1,477 s each on 16 vCPUs (AMD EPYC, Intel Xeon).", "HSE06 single point, 4 runs (171 atoms): 483 to 1,180 s each on 16 vCPUs (AMD EPYC, Intel Xeon)."]}